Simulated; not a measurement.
{"formula": "AgGa3", "space_group": "Pm-3m", "property": "Bader charges", "method": {"name": "r²SCAN, with Bader's analysis of the density", "program": "our DFT code", "known_error": "In our tests on over 100 crystals, our DFT code's and VASP's mean charges of an element differed by 0.01 e in the median, and by about 0.3 e at most, in perchlorates, where our DFT code's match a calculation with all the electrons."}, "notes": ["A Bader charge is not an oxidation state: in a salt it's usually smaller, and in an alloy it also counts how the atoms share the space.", "Our own script averages the atoms' charges, and gives any maximum of the density on a bond between two like atoms of a non-metal or metalloid to those atoms.", "Electrons between the atoms, as in an electride, count as an atom's unless the density has a maximum there."], "structure": {"cell": {"a": 4.135}, "sites": [["Ag", "1a", 0, 0, 0], ["Ga", "3c", 0, 0.5, 0.5]], "relaxed_in": "r²SCAN", "starting_structure": "a calculated one from the Alexandria database"}, "values": {"mean_charges_e": {"Ag": -0.18, "Ga": 0.06}, "mean_basin_volumes_Å3": {"Ag": 18.8, "Ga": 17.3}}, "ground_state": {"method": "r²SCAN", "program": "our DFT code", "energy_above_hull_meV_per_atom": 147, "magnetic_order": "none"}, "notes_on_the_results": {"notes": ["The remaining notes are on the crystal's structure and ground state.", "Another structure of this formula, one from Alexandria in space group Pmm2, lies 66 meV per atom below the crystal."]}, "run_times": {"this_property": ["Our DFT code, r²SCAN single point with Bader charges (4 atoms, 3,456 k-points): 12 s on 4 vCPUs (Intel Xeon)."]}}